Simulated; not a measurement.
{"formula": "C17H19NO2", "space_group": "P2_1", "property": "band gap under pressure", "method": {"name": "r²SCAN+rVV10, from cells of slightly less and more volume with the shape and atoms relaxed, at 0 K", "program": "dft", "known_error": "In our tests of r²SCAN on nine mostly stiff crystals without moments, the gap's dE/d ln V was on average 1.0 eV from the measured one and its dE/dP 7 meV per GPa, though a soft crystal's error per GPa can be many times that."}, "notes": ["Its molecules, chains or layers are only weakly bound to one another, so the modulus, and any slope per GPa, is rough.", "The remaining notes are on the crystal's structure and ground state.", "In a crystal of molecules, the gap in r²SCAN+rVV10 was typically 35 to 45% narrower than by G₀W₀ in our tests."], "caution": "Some of these results are doubtful; see the notes after them.", "structure": {"cell": {"a": 5.878, "b": 18.05, "c": 6.15, "beta": 95.27}, "sites": [["C", "2a", -0.0055, 0, 0.475], ["C", "2a", 0.0076, 0.0812, 0.1754], ["C", "2a", 0.0142, 0.6619, 0.1507], ["C", "2a", 0.091, 0.7422, 0.503], ["C", "2a", 0.1175, 0.609, 0.0261], ["C", "2a", 0.1338, 0.6882, 0.3417], ["C", "2a", 0.1613, 0.8522, 0.8813], ["C", "2a", 0.2773, 0.7428, 0.6563], ["C", "2a", 0.3199, 0.7838, 0.8661], ["C", "2a", 0.3401, 0.5827, 0.0898], ["C", "2a", 0.3287, 0.9154, 0.9456], ["C", "2a", 0.3541, 0.6581, 0.4063], ["C", "2a", 0.4035, 0.3355, 0.8428], ["C", "2a", 0.4378, 0.3178, 0.0885], ["C", "2a", 0.4289, 0.901, 0.1819], ["C", "2a", 0.4591, 0.6061, 0.2814], ["C", "2a", 0.4696, 0.3956, 0.1865], ["H", "2a", -0.0091, 0.0426, 0.6003], ["H", "2a", 0.0613, 0.2753, 0.4928], ["H", "2a", 0.0375, 0.8442, 1.0008], ["H", "2a", 0.1113, 0.4533, 0.486], ["H", "2a", 0.0671, 0.8633, 0.7234], ["H", "2a", 0.1558, 0.1818, 0.9032], ["H", "2a", 0.1699, 0.9825, 0.4611], ["H", "2a", 0.2273, 0.3527, 0.7967], ["H", "2a", 0.2547, 0.9705, 0.9189], ["H", "2a", 0.2942, 0.7445, 0.9968], ["H", "2a", 0.3017, 0.2843, 0.1475], ["H", "2a", 0.2945, 0.886, 0.2853], ["H", "2a", 0.3205, 0.4311, 0.149], ["H", "2a", 0.4181, 0.5441, -0.015], ["H", "2a", 0.3714, 0.0857, 0.6667], ["H", "2a", 0.4206, 0.1752, 0.3141], ["H", "2a", 0.4397, 0.2877, 0.742], ["H", "2a", 0.4823, 0.4497, 0.7472], ["H", "2a", 0.4842, 0.8953, 0.6371], ["O", "2a", 0.1073, 0.5276, 0.7298], ["O", "2a", 0.1958, 0.1021, 0.2516], ["N", "2a", 0.4344, 0.6916, 0.5962]], "relaxed_in": "r²SCAN+rVV10", "starting_structure": "a measured one from the Crystallography Open Database"}, "values": {"gap_slope_with_pressure_meV_per_GPa": -82.8, "gap_slope_with_log_volume_eV": 0.98, "least_direct_gap_slope_with_log_volume_eV": 0.82, "hydrostatic_bulk_modulus_GPa": 11.9}, "ground_state": {"method": "r²SCAN+rVV10", "program": "dft", "energy_above_hull_meV_per_atom": 139, "band_gap_eV": 3.06, "magnetic_order": "none"}, "notes_on_the_results": {"notes": ["With 2% less and more volume (steps of 0.02 in ln V), and the shape and atoms relaxed, the pressure changes by +0.26 and −0.22 GPa, which is a bulk modulus of 11.9 GPa. Each 1% of volume changes a by 0.38%, b by 0.31% and c by 0.32%, and the angles too.", "The r²SCAN+rVV10 gap changes by −20 meV when squeezed and by +19 meV when stretched, so dE/d ln V is 0.98 eV and dE/dP is −82.8 meV per GPa.", "The least direct gap changes by −17 meV when squeezed and by +16 meV when stretched, so its dE/d ln V is 0.82 eV and its dE/dP is −69.1 meV per GPa.", "A slope of under 1 eV in the volume is within the method's error, so even its sign is unsure."]}, "run_times": {"this_property": ["r²SCAN+rVV10 relaxation in a fixed cell, 9 runs (78 atoms, 72 k-points): from 80 s (4 steps) to 6.7 min (11 steps) on 16 vCPUs (Intel Xeon), summing to 30 min.", "r²SCAN+rVV10 single point with band energies, 3 runs (78 atoms, 16 k-points, bands at 47 k-points): 45 to 57 s each on 16 vCPUs (Intel Xeon), summing to 2.6 min.", "Together these used 8.7 vCPU-hours."]}}